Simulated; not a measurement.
{"formula": "Ba5In4Te4S7", "space_group": "Imm2", "property": "relaxed structure and ground state", "method": {"name": "MS2", "program": "VASP 6.6.1", "in_general": "The crystal is relaxed with density functional theory in VASP, a plane-wave PAW code, using MS2, a meta-GGA functional, with spin. DFT starts from a learned potential's guess (PET-MAD or PET-OMat) where that lies near the starting structure, and from the starting structure too where the guess goes far. A few collinear magnetic orders are tried wherever a moment survives, and the relaxation keeps the starting symmetry unless such an order lowers it. All this is at 0 K, for perfectly ordered crystals, without zero-point energy, spin–orbit coupling, a Hubbard U or long-range dispersion forces. VASP gives the energies, forces and stresses, and our own optimiser moves the atoms and the cell, with the stress corrected for the finite cutoff. In our tests, runs on one structure settled in states up to 0.17 eV per atom apart, and volumes were up to 8% too small.", "caveats": ["Spin–orbit coupling, which is left out, may narrow this gap. In our tests on 257 tellurides, pooled over methods from PBE and r²SCAN to hybrids and G₀W₀, it took 0.2 eV off the gap in the median, and up to 0.6."]}, "values": {"volume_Å3_per_atom": 31.92, "density_g_per_cm3": 4.89, "formation_energy_eV_per_atom": -1.411, "band_gap_eV": 1.56, "least_direct_gap_eV": 1.56, "magnetic_order": "none"}, "structure": {"cell": {"a": 4.392, "b": 39.268, "c": 7.402}, "sites": [["Ba", "2a", 0, 0, 0], ["Ba", "4d", 0, 0.1136, 0.1495], ["Ba", "4d", 0, 0.184, 0.6483], ["In", "4d", 0, 0.3018, 0.6249], ["In", "4d", 0, 0.4459, 0.0071], ["Te", "4d", 0, 0.0892, 0.6476], ["Te", "4d", 0, 0.2404, 0.0535], ["S", "2b", 0, 0.5, 0.1815], ["S", "4d", 0, 0.3413, 0.879], ["S", "4d", 0, 0.3477, 0.396], ["S", "4d", 0, 0.4476, 0.6734]], "relaxed_in": "MS2", "starting_structure": "a measured one from the Crystallography Open Database", "before_relaxation": {"space_group": "Imm2", "cell": {"a": 4.376, "b": 39.11, "c": 7.345}, "sites": [["Ba", "2a", 0, 0, 0], ["Ba", "4d", 0, 0.1141, 0.1521], ["Ba", "4d", 0, 0.1851, 0.652], ["In", "4d", 0, 0.3017, 0.6329], ["In", "4d", 0, 0.4457, 0.0138], ["Te", "4d", 0, 0.0891, 0.6554], ["Te", "4d", 0, 0.2405, 0.0737], ["S", "2b", 0, 0.5, 0.1836], ["S", "4d", 0, 0.3414, 0.8857], ["S", "4d", 0, 0.3464, 0.3995], ["S", "4d", 0, 0.4477, 0.6741]]}}, "measured": ["Measured at an unlisted temperature: a = 4.376 Å, b = 39.110 Å and c = 7.345 Å (Tan et al., Dalton Transactions, 2015; COD 7034476). The relaxed volume is 1.6% larger. In the measured cell, the relaxed fractional coordinates put every atom within 0.11 Å of its measured place."], "notes_on_the_results": {"notes": ["Relaxed Ba₅In₄Te₄S₇: space group Imm2, 20 atoms in the primitive cell, 31.92 Å³ per atom, 4.89 g/cm³", "Neighbours: Ba1 has 6 S (2 at 3.22 and 4 at 3.27 Å) and 2 Te at 4.37 Å. Ba2 has 6 S (4 at 3.26 and 2 at 3.29 Å) and 2 Te at 3.81 and 3.84 Å. Ba3 has 4 S (2 at 3.12 and 2 at 3.13 Å) and 4 Te (1 at 3.72, 1 at 3.73 and 2 at 3.76 Å). In1 has 2 S at 2.44 and 2.47 Å (94° apart) and 2 Te at 2.80 Å [InS₂Te₂, with angles of 94, 103, 108 and 121°]. In2 has 2 S at 2.47 and 2.49 Å (120° apart) and 2 Te at 2.79 Å [InS₂Te₂ tetrahedron, angles 103 to 120°]. Te1 has 2 In at 2.79 Å (104° apart) and 4 Ba (3 at 3.72 to 3.84 and 1 at 4.37 Å). Te2 has 2 In at 2.80 Å (103° apart) and 3 Ba (1 at 3.73 and 2 at 3.76 Å). S1 has 2 In at 2.49 Å (117° apart) and 2 Ba at 3.22 Å. S2, S3 and S4 have 1 In at 2.44 to 2.47 Å and 4 Ba at 3.12 to 3.29 Å. The shortest Ba–In distance is 3.99 Å.", "Formation energy: −1.411 eV per atom, from bcc Ba (space group Im-3m), tetragonal In (space group I4/mmm), trigonal Te (space group P3_121) and orthorhombic S₈ (space group Fddd).", "Magnetism: no moments survive from a start with parallel spins.", "Band gap (MS2): 1.56 eV, direct, at Γ. The valence bands are as high at the zone-boundary point k = (0, 1, 0), to within 0.01 eV. Spin–orbit coupling, which is left out, may narrow this gap. In our tests on 257 tellurides, pooled over methods from PBE and r²SCAN to hybrids and G₀W₀, it took 0.2 eV off the gap in the median, and up to 0.6. Here k is in the reciprocal axes of the conventional cell."]}, "run_times": {"this_calculation": ["VASP, MS2 single point (20 atoms, 15 k-points, spin-polarised, light settings): 14 min on 4 vCPUs (AMD EPYC).", "VASP, MS2 single point (20 atoms, 48 k-points): 6.1 min on 16 vCPUs (AMD EPYC).", "The learned potential PET-OMat, finite-difference Hessian to precondition DFT's relaxation (20 atoms): 9 s on 4 vCPUs (Intel Xeon).", "VASP, MS2 relaxation (20 atoms, 15 k-points, 3 steps): 7.4 min on 16 vCPUs (AMD EPYC).", "VASP, MS2 single point with band energies (20 atoms, 36 k-points, bands at 46 k-points): 17 min on 16 vCPUs (AMD EPYC).", "Together these used 9.1 vCPU-hours."]}}